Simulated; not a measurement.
{"formula": "Mg2GeO4", "space_group": "Imma", "property": "point defect", "of": {"defect": "interstitial H"}, "method": {"name": "DD-RSH-CAM supercell at one k-point, with the atoms held where r²SCAN left them after a search in PBEsol, and corrected for its size", "program": "VASP 6.6.1, with our DFT code for the band gap and the permittivities, and pydefect 0.10.1 for the correction"}, "notes": ["Charges from +1 to −1 were calculated, in a supercell of 84 atoms whose images lie 10.2 Å apart. There, at one mean-value k-point, away from Γ, VASP relaxed twelve defect structures with PBEsol, and then, with r²SCAN, the best at each charge that the defect held. A relaxation stops, often at its first step in the second functional, once it is predicted to gain under 4 meV more in the first or 8 meV in the second, and that gain is counted. One that runs out of steps may have up to 50 meV left. The size correction (after Kumagai and Oba) uses a static permittivity of 7.1 to 12.8 by axis.", "VASP then ran DD-RSH-CAM on four of the defect's structures and on the perfect cell, with the atoms held. Those are the states that were stable in r²SCAN or might become so, and the hybrid hasn't tested any other charge. The valence-band top is the perfect cell's highest level, moved by r²SCAN's step from its k-point to the true top, and the gap of 6.9 eV is DD-RSH-CAM's by our DFT code. DD-RSH-CAM's share of exact exchange falls from 100% at short range to 32% at long range, which is the inverse of the crystal's electronic permittivity, and is half way between at 0.3 Å.", "Only its likeliest places were calculated, so a lower one may have been missed. Only the nearest neighbours are listed, so longer bonds may be left out.", "In our tests on nine oxides of Zn, Cd or main-group metals, DD-RSH-CAM's gap was always wider than the measured one, by 0.7 eV on average. So this gap may be too wide, and levels may lie nearer one edge or both than is given.", "The remaining notes are on the crystal's structure and ground state.", "The gap in r²SCAN is typically 20 to 30% too narrow, by our tests."], "caution": "Some of these results are doubtful; see the notes after them.", "structure": {"cell": {"a": 5.891, "b": 5.871, "c": 8.355}, "sites": [["Mg", "4c", 0.25, 0.25, 0.25], ["Mg", "4e", 0, 0.25, 0.6396], ["Ge", "4a", 0, 0, 0], ["O", "8h", 0, 0.0141, 0.2208], ["O", "8i", 0.2221, 0.25, 0.0007]], "relaxed_in": "r²SCAN", "starting_structure": "a guess, made by putting other elements into another crystal's structure, and relaxing or resizing it with learned potentials"}, "values": {"host_band_gap_eV": 6.91, "stable_charges": [1, -1], "transition_levels": [{"charges": "+1/-1", "above_valence_band_eV": 5.91, "below_conduction_band_eV": 1.0}]}, "ground_state": {"method": "r²SCAN", "program": "our DFT code", "energy_above_hull_meV_per_atom": 52, "magnetic_order": "none"}, "notes_on_the_results": {"notes": ["As the Fermi level rises through the gap, the defect's charge goes from +1 to −1. (+1/−1) lies 5.91 eV above the valence-band top and 1.00 eV below the conduction-band bottom. It takes more than one electron at once (negative U), and there the charge 0 lies 0.43 eV higher.", "Counting from the valence-band top, the study from r²SCAN's energies, in HSE06's gap of 4.9 eV, has (+1/0) at 4.27 eV; (0/−1) unsettled at 4.56 eV. That puts (+1/0) 0.65 eV below HSE06's conduction-band bottom. That study's energy at a charge of 0 isn't plain r²SCAN's, whose self-interaction tends to spread a carrier. The trapped electron's energy is taken from its orbital, as calculated in the same structure without that carrier. Not all of that study's levels are settled.", "At a charge of +1, it has 1 O at 1.02 Å. At a charge of −1, it has 1 O at 1.02 Å, and one O atom has moved 0.8 Å away from it.", "At a charge of −1, DD-RSH-CAM leaves a force of 0.9 eV/Å, net of any in the perfect cell, on an atom, so that state might gain up to some tenths of an eV by relaxing. With self-interaction taken out, the study in r²SCAN traps an electron 0.65 eV from the conduction-band bottom, at a charge of 0. Methods can differ by half an eV or more on such a carrier, even on one structure.", "The remaining notes are on the crystal's structure and ground state.", "The crystal lies 52 meV per atom above another structure of this formula, a measured one (COD 9010486) in space group Fd-3m."], "on_the_method": {"known_error": "This sort of defect wasn't checked systematically, but donors' levels deeper than 0.1 eV were 0.4 eV from measured ones on average, and anion vacancies' 0.2 eV."}}, "run_times": {"this_property": ["Our DFT code, r²SCAN DFPT permittivity and Born charges with their ground state (14 atoms, 72 k-points, further k-points of its own for the field's response): 11 s on 16 vCPUs (AMD EPYC).", "Our DFT code, RPA@r²SCAN dielectric matrix at one q-point with its ground state (14 atoms, 4 k-points, 1,297 empty bands, 150 eV screening cutoff): 10 s on 16 vCPUs (AMD EPYC).", "Our DFT code, DD-RSH-CAM single point (14 atoms, 48 k-points): 15 s on 16 vCPUs (AMD EPYC).", "Our DFT code, DD-RSH-CAM's screened stand-in single point with band energies (14 atoms, 48 k-points, bands at 2 k-points): 31 s on 16 vCPUs (Intel Xeon).", "Our DFT code, r²SCAN single point (14 atoms, 72 k-points): 4 s on 4 vCPUs (AMD EPYC).", "Our DFT code, HSE06 single point with band energies (14 atoms, 48 k-points, bands at 2 k-points): 36 s on 16 vCPUs (AMD EPYC).", "Our DFT code, r²SCAN single point with band energies (14 atoms, 5×5×5 k-mesh, bands at 4 k-points): 5 s on 4 vCPUs (AMD EPYC).", "Our DFT code, r²SCAN DFPT Γ-point phonons, permittivity and Born charges with their ground state (14 atoms, 72 k-points, further k-points of its own for the field's response): 20 s on 16 vCPUs (AMD EPYC).", "pydefect, finite-size charge corrections, 18 runs: 2 to 3 s each on 4 vCPUs, summing to 39 s.", "Its runs, timed or not, include those on the perfect crystal, and the semilocal search for the defect's structures."]}}